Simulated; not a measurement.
{"formula": "SrSn3Se4", "space_group": "Pm", "property": "relaxed structure and formation energy", "method": {"name": "r²SCAN+rVV10", "program": "dft", "known_error": "On compounds with a large volume per atom in our tests, it missed measured formation enthalpies by 0.06 eV per atom and volumes by 1.7% on average. Its competing phases and elements may have used any of our builds. Put on one zero, their energies agreed within 0.13 meV per atom in nine of ten, but about one magnetic run in fifty ended in another state."}, "notes": ["The values with spin–orbit coupling rest on a further run, with no atom moved. All the others leave it out.", "The hull is built from a list of measured and predicted phases of these elements, in the same method. Most of those were relaxed by a learned potential and then loosely by DFT, which in a few left the potential's cell as it was.", "A label such as Sn1 counts that element's sites, in the structure's order.", "The formation energy is relative to fcc Sr (ferromagnetic in r²SCAN+rVV10, unlike the real metal; the moments lower that metal by about 8 meV per Sr atom), grey Sn and trigonal Se.", "Our list of phases has no other structure of this formula, so none was compared."], "caution": "Some of these results are doubtful; see the notes after them.", "values": {"formation_energy_eV_per_atom": -0.925, "energy_above_hull_meV_per_atom": 31, "cohesive_energy_eV_per_atom": 3.82, "band_gap_eV": 0.72, "gap_is_direct": false, "least_direct_gap_eV": 0.78, "density_g_per_cm3": 5.69, "volume_Å3_per_atom": 27.72, "magnetic_order": "none", "formation_energy_with_spin_orbit_eV_per_atom": -0.917, "band_gap_with_spin_orbit_eV": 0.67, "least_direct_gap_with_spin_orbit_eV": 0.75, "dimensions_of_bonding": 3, "is_polar": true, "nearest_neighbours_Å": {"Sn–Se": 2.67, "Sr–Se": 3.09}, "neighbours": {"Sr": "6 Se at 3.09 to 3.26 Å [SrSe₆ octahedron, angles 79 to 116°]", "Sn1": "6 Se (4 at 2.79 to 3.09 and 2 at 3.46 Å) and 2 Sn at 3.61 Å [1 more Se at 4.08 Å]", "Sn2": "6 Se (3 at 2.71 to 2.78 and 3 at 3.38 to 3.47 Å) and 2 Sn at 3.61 Å", "Sn3": "6 Se (3 at 2.67 to 2.77 and 3 at 3.39 to 3.44 Å) [SnSe₃ trigonal pyramid]", "Se1 and Se2": "5 Sn at 2.77 to 3.39 Å and 1 Sr at 3.13 to 3.26 Å", "Se3": "2 Sn at 2.71 and 3.44 Å and 4 Sr (2 at 3.09 and 2 at 3.11 Å)", "Se4": "6 Sn (3 at 2.67 to 2.79 and 3 at 3.46 to 3.47 Å)"}, "shortest_distances_of_other_pairs_Å": {"Sr–Sn": 3.76}, "lowest_mixture_of_other_formulas": [{"formula": "SnSe", "space_group": "Pnma", "share_of_atoms": 0.75, "formation_energy_eV_per_atom": -0.478, "structure_is_from": "the Materials Project"}, {"formula": "SrSe", "space_group": "Fm-3m", "share_of_atoms": 0.25, "formation_energy_eV_per_atom": -2.388, "structure_is_from": "the Materials Project"}], "energy_above_that_mixture_meV_per_atom": 31}, "structure": {"cell": {"a": 4.446, "b": 4.222, "c": 11.818, "beta": 91.96}, "sites": [["Sr", "1a", 0, 0, 0], ["Sn", "1a", 0.2247, 0, 0.5064], ["Sn", "1b", 0.5238, 0.5, 0.7308], ["Sn", "1b", 0.7349, 0.5, 0.2398], ["Se", "1a", 0.3324, 0, 0.2499], ["Se", "1a", 0.9318, 0, 0.7358], ["Se", "1b", 0.4928, 0.5, 0.9598], ["Se", "1b", 0.8277, 0.5, 0.4642]], "relaxed_in": "r²SCAN+rVV10", "before_relaxation": {"source": "a calculated one from the Open Quantum Materials Database", "space_group": "Pm", "cell": {"a": 4.429, "b": 4.282, "c": 11.933, "beta": 91.67}, "sites": [["Sr", "1a", 0, 0, 0], ["Sn", "1a", 0.2217, 0, 0.503], ["Sn", "1b", 0.5182, 0.5, 0.7371], ["Sn", "1b", 0.7294, 0.5, 0.2431], ["Se", "1a", 0.3137, 0, 0.251], ["Se", "1a", 0.9366, 0, 0.7385], ["Se", "1b", 0.4953, 0.5, 0.9686], ["Se", "1b", 0.8106, 0.5, 0.4693]]}}, "notes_on_the_results": {"notes": ["DFT reaches this structure both by itself and after a learned potential has taken the relaxation's first steps. No distortion of lower symmetry was looked for, except any that an order of spins or orbitals brings, so the crystal may be unstable against one.", "Through its 6 Se, Sr shares edges with 4 Sr and 8 Sn, and corners with 4 Sr (Sr–Se–Sr 162°) and 2 Sn. Through its 6 Se, Sn1 shares edges with 12 Sn, and corners with 2 Sr and 4 Sn (Sn–Se–Sn 158°). Through their 6 Se, Sn2 and Sn3 each share edges with 4 Sr and 8 Sn, and corners with 6 Sn (Sn–Se–Sn 148 to 169°).", "No moments survive from a start with parallel spins.", "The band gap is indirect, from the zone-boundary point k = (0.5, 0, 0) to a point near k = (0, 0.39, 0). The least direct gap lies at the zone-boundary point k = (0.5, 0, 0). Here k is in the reciprocal axes of the conventional cell.", "At its size, the gap in r²SCAN+rVV10 is typically 20 to 40% too narrow, by our tests, and can be under half the real one."]}, "run_times": {"relaxation_and_ground_state": ["r²SCAN+rVV10 single point, 3 runs (8 atoms): from 8 s (60 k-points) to 37 s (50 k-points, spin-polarised) on 4 vCPUs, summing to 62 s.", "r²SCAN+rVV10 relaxation, 4 runs (8 atoms): from 18 s (50 k-points, 4 steps) to 1.7 min (196 k-points, 6 steps) on 4 vCPUs, summing to 3.3 min.", "r²SCAN+rVV10 single point with band energies, 3 runs (8 atoms, 100 k-points): from 12 s (bands at 8 k-points) to 44 s (bands at 178 k-points) on 4 vCPUs, summing to 70 s.", "r²SCAN+rVV10+SOC single point with band energies (8 atoms, 60 k-points, bands at 11 k-points): 38 s on 4 vCPUs (Intel Xeon 6975P-C).", "Together these used 24 vCPU-minutes."]}}